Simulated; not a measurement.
{"formula": "Y5Ru19P12", "space_group": "P-62m", "property": "electric field gradients and quadrupole couplings", "method": {"name": "r²SCAN", "program": "dft", "known_error": "In our tests on 74 crystals, 83 quadrupole couplings of various elements lay typically 10% from the measured ones, and within 25% four times in five, though small ones can be far off."}, "notes": ["The gradients are for atoms at rest. Vzz is the tensor's principal value of largest size. A coupling is the size of eQVzz/h, for the isotope's tabulated quadrupole moment Q (Stone, IAEA, INDC(NDS)-0833, 2021). A site's number counts its element's sites in the structure's order."], "caution": "Some of these results are doubtful; see the notes after them.", "structure": {"cell": {"a": 12.448, "c": 3.964}, "sites": [["Y", "2c", "1/3", "2/3", 0], ["Y", "3g", 0.1837, 0, 0.5], ["Ru", "1a", 0, 0, 0], ["Ru", "3f", 0.5547, 0, 0], ["Ru", "3g", 0.7169, 0, 0.5], ["Ru", "6j", 0.185, 0.8075, 0], ["Ru", "6k", 0.1255, 0.4923, 0.5], ["P", "3f", 0.3733, 0, 0], ["P", "3f", 0.8149, 0, 0], ["P", "6k", 0.1716, 0.6945, 0.5]], "relaxed_in": "r²SCAN", "starting_structure": "a calculated one from the Materials Project"}, "values": {"sites": {"Y1": {"Vzz_1e21_V_per_m2": 0.56, "asymmetry": 0.0}, "Y2": {"Vzz_1e21_V_per_m2": -2.36, "asymmetry": 0.4}, "Ru1": {"Vzz_1e21_V_per_m2": 15.2, "asymmetry": 0.0, "Vzz_axis": "along c", "isotope": "101Ru", "quadrupole_coupling_size_MHz": 170, "highest_NQR_line_MHz": 50.9}, "Ru2": {"Vzz_1e21_V_per_m2": -8.93, "asymmetry": 0.69, "Vzz_axis": "at right angles to c (towards a neighbouring P)", "isotope": "101Ru", "quadrupole_coupling_size_MHz": 99.4, "highest_NQR_line_MHz": 27.7}, "Ru3": {"Vzz_1e21_V_per_m2": 4.46, "asymmetry": 0.38, "Vzz_axis": "at right angles to c", "isotope": "101Ru", "quadrupole_coupling_size_MHz": 49.6, "highest_NQR_line_MHz": 14.5}, "Ru4": {"Vzz_1e21_V_per_m2": 5.29, "asymmetry": 0.04, "Vzz_axis": "at right angles to c", "isotope": "101Ru", "quadrupole_coupling_size_MHz": 58.9, "highest_NQR_line_MHz": 17.7}, "Ru5": {"Vzz_1e21_V_per_m2": 3.43, "asymmetry": 0.53, "Vzz_axis": "at right angles to c", "isotope": "101Ru", "quadrupole_coupling_size_MHz": 38.2, "highest_NQR_line_MHz": 10.9}, "P1": {"Vzz_1e21_V_per_m2": 3.42, "asymmetry": 0.43}, "P2": {"Vzz_1e21_V_per_m2": -2.22, "asymmetry": 0.53}, "P3": {"Vzz_1e21_V_per_m2": 2.78, "asymmetry": 0.84}}}, "ground_state": {"method": "r²SCAN", "program": "dft", "energy_above_hull_meV_per_atom": 0, "magnetic_order": "none"}, "notes_on_the_results": {"notes": ["By Löwdin's projections, Ru1's d orbitals hold 7.67 electrons, and dxy + dx²−y² − (dxz + dyz)/2 − dz² is −0.23, with z along the axis of Vzz; Ru2's d orbitals hold 7.40 electrons, and dxy + dx²−y² − (dxz + dyz)/2 − dz² is 0.00, with z along the axis of Vzz; Ru4's d orbitals hold 7.50 electrons, and dxy + dx²−y² − (dxz + dyz)/2 − dz² is −0.14, with z along the axis of Vzz. These counts move charge from anions to cations, so they compare only between sites with like neighbours, and to about 0.03 electron. A positive imbalance makes Vzz more positive, but uneven p orbitals, which aren't counted, often outweigh it.", "At Y1, Y2, P1, P2 and P3, a coarser mesh of k-points may change the gradient by up to a quarter, or by 0.04 × 10²¹ V/m² where it is small.", "Where the asymmetry is near 1, Vzz's sign and axis say little."]}, "run_times": {"this_property": ["r²SCAN single point with electric field gradients, 2 runs (36 atoms): 35 s (176 k-points) and 48 s (325 k-points) on 16 vCPUs (AMD EPYC).", "r²SCAN single point (36 atoms, 208 k-points): 67 s on 16 vCPUs (AMD EPYC).", "Together these used 40 vCPU-minutes."]}}